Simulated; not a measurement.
{"property": "core-level binding energies and their shifts (XPS)", "surface": "α-cristobalite SiO₂(101) with 2.4 OSiMe₃ and 2.4 OH per nm²", "species": "HCHO (formaldehyde), after a reaction on the surface. It has become C2H5O (with CH3 from the slab, bonded to the surface's Si). Within the slab 1 Si–C bond opened.", "structure_from": "r²SCAN+rVV10 in our DFT code relaxed it, after a search with a learned potential. That search was for the whole adsorbate and met this product on the way, so other products may lie lower, and the barrier to it wasn't calculated. In that functional it lies at -2.40 eV from the clean slab and the free adsorbate.", "series": ["Core levels of the products of the adsorption of aldehydes and ketones on α-cristobalite SiO₂(101) with 2.4 OSiMe₃ and 2.4 OH per nm², changing the groups on the carbonyl", "Core levels of the products of the adsorption of HCHO on the metals, nitrides and oxides that meet in selective deposition, changing the surface"], "slab": "The slab was cut from the bulk crystal, with two sheets of tetrahedra. Its lowest layers are held at the bulk's places, and their cut bonds are capped with H. Its top was annealed with the learned potential PET-MAD-S 1.6, and r²SCAN+rVV10 then chose among several forms. SiMe₃ took the place of H in half of the silanols. Here its cell has 65 O, 36 Si, 50 H and 13 C in all, on 1.63 nm², which makes 0.61 of the added species per nm². The groups are crowded, and this is one of several ways to place them.", "definition": "A binding energy is the energy that takes one electron out of that atom's core shell, with the other electrons relaxed and the nuclei held, as in the main line of an X-ray photoelectron spectrum (XPS). It counts from the clean face's vacuum level, with the substrate's own lines held where they are on the clean face, as spectra are aligned in practice. A measured spectrum counts from the sample's Fermi level, and so lies several eV lower, so it's the distances between the lines here, the substrate's included, that compare with one. A shift is this line less the other, so that a positive one is a higher binding energy. Its initial-state part is the change in the depth of the shell's Kohn–Sham level without a hole, and its final-state part is the rest, which is negative where the hole is better screened. Satellites, multiplets and vibrations are left out.", "method": "Plane-wave PAW DFT in VASP 6.6.1, in r²SCAN, HSE06 and PBEsol, all on that one structure, with a cutoff of 450 eV, real-space projectors, Gaussian smearing of 0.05 eV, the Γ point, and the Coulomb kernel cut off across the vacuum. The PAW files are O, Si_GW, H and C. Each energy is the difference of two self-consistent total energies, with and without the hole (ΔSCF). The hole is spherical and has no spin, and the rest of the core is frozen. The runs have no spin. The electron leaves the slab. Our own classical correction turns the thin slab, with a hole in every cell, into a thick solid with one hole. It treats the hole as a charge in a layered dielectric (after Komsa and Pasquarello, Phys. Rev. Lett. 110, 095505, 2013), whose permittivity is the slab's own answer to a field in r²SCAN. With a hole the bands' fillings are held, with few or no empty bands, so VASP's warnings of too few bands and of their order are expected. The energy is minimised until a step gains under 3 meV, or for at most 16 steps (twice, if those still gain over 30), in PBEsol from the ground state's orbitals, and then in each other functional from the last one's. That aims at the state which grows out of the ground state, though where the hole pulls an empty level down, electrons can drift into it. Charges are Bader's, from critic2, and count the hole's own. They're only a rough guide to a shift, since a hole makes its atom's basin swell, and the border between two atoms of one element moves easily. So a species' gain of Bader electrons overstates what the hole draws from the slab, most of all where its atom is bonded to the surface. A bond here is a distance within about 0.4 Å of the sum of two covalent radii.", "scale": "The calculation gives only differences, so each functional is made to match one measured line of each element, which no shift depends on: O 1s at 539.9 eV in H2O gas (as given by Ozaki et al., 2016); C 1s at 290.84 eV in CH4 gas (as given by Wang and Chong, 2025); Si 2p3/2 at 107.1 eV in SiH4 gas (our estimate from the 107.3 eV that Ozaki et al., 2016 give for Si 2p, which we take for the doublet's centre).", "known_errors": "Our lab check was on OH, water and small molecules on oxides, half of them on TiO₂. r²SCAN missed 14 measured shifts between two lines of one element in one sample by 0.30 eV on average, or 11% of their mean size (HSE06 by 0.31 eV and PBEsol by 0.29 eV), and by 1.1 at most, and had the right sign in 14 of the 14 of 0.2 eV or more. It missed 4 distances between lines of unlike elements by 0.34 eV on average, or 0.16% (HSE06 by 0.26 eV and PBEsol by 0.53 eV), and by 0.5 at most. That met our own marks. It had no case like this one, with such a species on this sort of substrate, so these values' errors may be larger. On the molecules by which we chose the PAW files, r²SCAN's shifts differed on average from those of all-electron PySCF, whose whole core relaxes, by 0.03 eV for O (2%; 8 molecules; 0.05 eV in the final-state part alone), 0.05 eV for C (1%; 10 molecules; 0.03 eV in the final-state part alone) and 0.18 eV for Si (7%; 6 molecules; 0.11 eV in the final-state part alone). In tests on a few insulators and semiconductors, a line moved by 0.03 eV on average and 0.16 at most with the holes twice as far apart, at the same coverage (21 holes, in PBEsol); by 0.03 eV on average and 0.10 at most with a thicker slab (9 holes, in PBEsol); by 0.01 eV on average and 0.08 at most with a finer k-mesh (15 holes, in PBEsol); by 0.03 eV on average and 0.13 at most with a cutoff of 600 eV and exact projectors (9 holes, in r²SCAN). Between our thin slabs of one compound, the distance of the substrate's own lines from each other varies by up to about 0.4 eV (0.7 in SrTiO₃). No shift of a surface species from a free molecule was checked against measurements, and such a one also has the error of the face's vacuum level. The lines are for this coverage, and include the field of the species in the other cells. In three PBEsol tests outside metals, a quarter of the coverage moved a line by 0.14 to 0.37 eV, or 14 to 27% of the species' change to the vacuum level. A line also depends on its structure: bonds 0.02 Å shorter moved one molecule's Hf 4f by 0.22 eV.", "substrate": {"about": "Its own lines are of a hole on one atom near the clean slab's middle, which is only 7 Å under its outermost atoms, moved by their initial-state shifts to the mean of that element's atoms there.", "binding_energy_eV": {"Si 2p3/2": {"r²SCAN": 107.84, "HSE06": 107.87, "PBEsol": 107.58}, "O 1s": {"r²SCAN": 537.27, "HSE06": 537.23, "PBEsol": 537.22}}, "electronic_permittivity_in_the_slab's_middle_in_r²SCAN": 2.2, "change_of_the_vacuum_level_from_the_clean_face's_in_r²SCAN_eV": -0.21}, "lines": [{"line": "O 1s", "atom": "O1", "which_is": "O in CH2O, bonded to C, and to Si of the surface", "atoms_like_it_with_itself": 1, "bond_lengths_ang": {"C": [1.43], "surface Si": [1.66]}, "hydrogen_bonds": ["accepted from O, 1.70 Å from the H"], "height_over_the_clean_face's_outermost_heavy_atom_ang": -1.9, "binding_energy_eV": {"r²SCAN": 537.18, "HSE06": 537.14, "PBEsol": 537.24}, "shifts": [{"from": "the substrate's own line", "eV": {"r²SCAN": -0.09, "HSE06": -0.09, "PBEsol": 0.02}, "initial-state_part_in_r²SCAN_eV": 0.11, "final-state_part_in_r²SCAN_eV": -0.2}, {"from": "free HCHO's O bonded to C", "eV": {"r²SCAN": -2.27, "HSE06": -2.29, "PBEsol": -2.37}, "initial-state_part_in_r²SCAN_eV": -0.41, "final-state_part_in_r²SCAN_eV": -1.86}], "in_r²SCAN": {"bader_charge_without_and_with_the_hole_e": [-1.39, -0.79], "species'_gain_of_bader_electrons_with_the_hole": 0.39, "correction_for_the_hole's_images_already_included_eV": 2.18}}, {"line": "C 1s", "atom": "C2", "which_is": "C in CH2O, bonded to 2 H and O, and to C of the surface", "atoms_like_it_with_itself": 1, "bond_lengths_ang": {"H": [1.09, 1.09], "O": [1.43], "surface C": [1.51]}, "height_over_the_clean_face's_outermost_heavy_atom_ang": -1.3, "binding_energy_eV": {"r²SCAN": 291.46, "HSE06": 291.49, "PBEsol": 291.4}, "shifts": [{"from": "free HCHO's C bonded to 2 H and O", "eV": {"r²SCAN": -3.18, "HSE06": -3.18, "PBEsol": -3.19}, "initial-state_part_in_r²SCAN_eV": -1.28, "final-state_part_in_r²SCAN_eV": -1.9}], "in_r²SCAN": {"bader_charge_without_and_with_the_hole_e": [0.48, -0.55], "species'_gain_of_bader_electrons_with_the_hole": 0.68, "correction_for_the_hole's_images_already_included_eV": 2.2}}, {"line": "Si 2p3/2", "atom": "Si3", "which_is": "surface Si bonded to O and 2 C, and to O of the species", "atoms_like_it_with_itself": 1, "bond_lengths_ang": {"O": [1.63], "C": [1.85, 1.86], "species O": [1.66]}, "height_over_the_clean_face's_outermost_heavy_atom_ang": -1.4, "binding_energy_eV": {"r²SCAN": 106.62, "HSE06": 106.64, "PBEsol": 106.51}, "shifts": [{"from": "the substrate's own line", "eV": {"r²SCAN": -1.23, "HSE06": -1.23, "PBEsol": -1.08}, "initial-state_part_in_r²SCAN_eV": -1.05, "final-state_part_in_r²SCAN_eV": -0.18}], "in_r²SCAN": {"bader_charge_without_and_with_the_hole_e": [3.0, 2.59], "correction_for_the_hole's_images_already_included_eV": 2.19}}, {"line": "C 1s", "atom": "C4", "which_is": "surface C bonded to 3 H, and to C of the species", "atoms_like_it_with_itself": 1, "bond_lengths_ang": {"H": [1.09, 1.09, 1.09], "species C": [1.51]}, "height_over_the_clean_face's_outermost_heavy_atom_ang": 0.2, "binding_energy_eV": {"r²SCAN": 290.03, "HSE06": 290.04, "PBEsol": 289.99}, "in_r²SCAN": {"bader_charge_without_and_with_the_hole_e": [0.05, -1.12], "correction_for_the_hole's_images_already_included_eV": 2.29}}], "agreement_of_the_functionals": {"shifts_whose_sign_they_agree_on": 3, "shifts_whose_sign_they_disagree_on": 0, "other_shifts_within_0.1_eV_of_zero_in_one_or_more": 1, "their_mean_span": "0.09 eV, or 6% of the shifts' mean size"}, "clean_face's_top_atoms'_binding_energies_in_r²SCAN_eV": ["C bonded to 3 H and Si, 0.0 Å deep: 289.00", "Si bonded to O and 3 C, 1.4 Å deep: 105.70", "O bonded to H and Si, 3.3 Å deep: 537.76", "Si bonded to 4 O, 4.9 Å deep: 107.86", "O bonded to 2 Si, 2.7 Å deep: 536.72", "C bonded to 3 H and Si, 0.8 Å deep: 288.84", "C bonded to 3 H and Si, 1.9 Å deep: 288.60", "Si bonded to 4 O, 4.3 Å deep: 107.73"], "structure": {"about": "In Å, with z along the outward normal. The atoms with lines are numbered, and the rest of the species and the slab's nearest atoms follow.", "cell_ang": [[12.857, 0.0, 0.0], [-2.052, 12.692, 0.0], [0.0, 0.0, 23.0]], "atoms": ["O1 0.00 0.00 0.00", "C2 -1.02 -0.81 0.59", "Si3 0.36 1.56 0.43", "C4 -0.77 -1.04 2.07", "H -1.99 -0.34 0.41", "H -1.01 -1.76 0.05", "H -0.86 -0.11 2.64", "H -1.51 -1.74 2.47", "H 0.23 -1.45 2.23", "O 1.13 2.15 -0.88", "H 0.88 -1.04 -1.02", "C 1.55 1.64 1.85", "C -1.17 2.51 0.89", "H -2.00 1.84 1.11", "H 1.91 2.66 1.96", "H -0.98 3.12 1.77", "H 1.06 1.36 2.79", "H 2.41 0.99 1.71", "H -1.49 3.17 0.08", "H -3.52 -2.37 1.04", "O 1.37 -1.79 -1.41", "O -2.71 1.45 -1.49", "H -1.10 -4.50 -0.26", "H -0.07 -4.13 1.12", "H -2.45 -3.72 1.42", "H 0.63 -4.22 -0.49", "C -0.11 -4.67 0.18", "Si 1.37 2.56 -2.41", "O -1.77 -0.54 -2.87", "O -2.73 -2.97 -2.45"]}, "run_times": ["the ground state of a slab in VASP, in PBEsol and then r²SCAN and then HSE06, with its answer to a field (164 atoms): 1,123 s on 16 vCPUs (AMD EPYC).", "a core hole of a slab in VASP, in PBEsol and then r²SCAN and then HSE06, 4 runs (164 atoms): 634 to 1,116 s each on 16 vCPUs (AMD EPYC, Intel Xeon)."]}